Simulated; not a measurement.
{"formula": "C6H6N4O", "space_group": "P2_1/c", "property": "spin–orbit splittings at the band edges", "method": {"name": "r²SCAN with spin–orbit coupling", "program": "dft", "known_error": "In our tests on 11 semiconductors with no atom heavier than tellurium, r²SCAN's split-off energies were typically 5% under the measured ones (in Carrier and Wei, arXiv:cond-mat/0403409), while its gaps are usually too narrow, and its spin splittings have had only one test against measurement (Sakano et al., arXiv:1205.3005)."}, "notes": ["The bands, and so the gap, were made self-consistent with spin–orbit coupling, with no atom moved.", "The crystal has an inversion, which with time reversal keeps every level twofold, so no band's spins are split.", "Coordinates of k are in the reciprocal axes of the conventional cell.", "The remaining notes are on the crystal's structure and ground state.", "In a crystal of molecules, the gap in r²SCAN+rVV10 was typically 35 to 45% narrower than by G₀W₀ in our tests."], "values": {"r²SCAN_gap_without_the_coupling_eV": 2.17, "r²SCAN_gap_with_the_coupling_eV": 2.17, "valence_top_at": "zone-boundary point k = (0.5, 0, 0)", "conduction_bottom_at": "zone-boundary point k = (0.5, 0, 0)", "valence_spin_splitting_meV": 0, "valence_spin_splitting_coefficient_α_eV_Å": 0, "conduction_spin_splitting_meV": 0, "conduction_spin_splitting_coefficient_α_eV_Å": 0}, "structure": {"cell": {"a": 4.628, "b": 17.034, "c": 8.613, "beta": 90.99}, "sites": [["C", "4e", 0.0144, 0.1981, 0.2633], ["C", "4e", 0.1584, 0.1466, 0.878], ["C", "4e", 0.24, 0.2129, 0.3713], ["C", "4e", 0.2922, 0.0689, 0.9152], ["C", "4e", 0.297, 0.0735, 0.3994], ["C", "4e", 0.3753, 0.151, 0.4454], ["H", "4e", 0.2096, 0.025, 0.8339], ["H", "4e", 0.2232, 0.0525, 0.0317], ["H", "4e", 0.3282, 0.61, 0.8932], ["H", "4e", 0.3598, 0.7111, 0.9011], ["H", "4e", 0.527, 0.071, 0.9139], ["H", "4e", 0.453, 0.7004, 0.5798], ["O", "4e", 0.0942, 0.6542, 0.666], ["N", "4e", 0.1708, 0.6821, 0.324], ["N", "4e", 0.2383, 0.0101, 0.3633], ["N", "4e", 0.3319, 0.2103, 0.9007], ["N", "4e", 0.4134, 0.658, 0.9462]], "relaxed_in": "r²SCAN+rVV10", "starting_structure": "a measured one from the Crystallography Open Database"}, "ground_state": {"method": "r²SCAN+rVV10", "program": "dft", "energy_above_hull_meV_per_atom": 262, "magnetic_order": "none"}, "notes_on_the_results": {"notes": ["Without the coupling, neither edge is a threefold level that lies clear of the other bands, so no split-off energy is given.", "The remaining notes are on the crystal's structure and ground state.", "Its volume ends 7% smaller than in the measured structure from which it began. The calculation leaves out thermal and zero-point expansion."]}, "run_times": {"this_property": ["r²SCAN single point, 2 runs (68 atoms): 12 s (16 k-points) and 12 s (64 k-points) on 16 vCPUs.", "r²SCAN single point with band energies, 2 runs (68 atoms, 16 k-points): 30 s (bands at 42 k-points) and 34 s (bands at 24 k-points) on 16 vCPUs.", "r²SCAN+SOC single point with band energies (68 atoms, 16 k-points, with a search for the band edges over many further k-points): 35 s on 16 vCPUs (Intel Xeon).", "Together these used 33 vCPU-minutes."]}}